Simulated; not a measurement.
{"material": "amorphous Mg₀.₇Hf₀.₃O₀.₉₅N₀.₂₄ on 4H-SiC", "family": "amorphous insulators on GaN and silicon carbide", "design": {"channel": "4H-SiC", "host": "Mg", "guest": "Hf", "share": 0.3, "nitrogen": 0.2}, "what": "one cell of amorphous Mg₀.₇Hf₀.₃O₀.₉₅N₀.₂₄", "formula": "Hf17Mg40N14O53", "method": "Quenched from the melt with the learned potential PET-MAD, which also gave the vibrations, and relaxed with its cell in r²SCAN (our DFT code). The gap with vibrations is from one snapshot, so its difference from the gap at rest is noisy. A gap is at Γ. It passes over one filled level for every 20 anions, and up to as many empty ones that are spread over fewer than ten atoms. The optical permittivity is from r²SCAN in VASP.", "check_against_measurements": {"summary": "Barriers for holes were compared with 18 photoemission values from three groups, mostly of simple oxides on GaN. A change of insulator within one group's values was 0.63 eV off, against 1.03 eV for predicting no change, but among the metal oxides alone it was hardly better than predicting no change. Barriers for electrons failed the same check (1.6 eV off, no better than no change), and oxynitrides, the interface's own dipole and the other properties are unchecked.", "properties": {"barrier for holes": {"bar": "missed, with an error in a change of 0.63 eV, where 0.5 was allowed and predicting no change gives 1.03", "least_change_taken_as_resolved": "0.65 eV"}}, "failed": {"barrier for electrons": "an error in a change of 1.63 eV, against a bar of 0.50 and 1.60 for predicting no change"}}, "known_limit": "Against 12 measured cases on GaN and SiC, ten of this method's conduction edges were within about 0.8 eV, as often high as low. MgO's was about 3 eV too low, and that of an oxide of Al and Ti 1.5 eV too high. So a change in the barrier for electrons between insulators was no better than predicting none.", "caveats": ["By our own rule, a cell is partly crystallised if its cations' strongest Bragg peak is over half a perfect crystal's. Glassy ones have 0.15 to 0.4 of it, and some lie between.", "The hybrid's gaps of these glasses can miss those of real films by about 2 eV either way. Silica's is 9.9 eV against a measured 8.9 (Afanas'ev and Stesmans, 2000), and MgO's barriers on GaN are 2.3 eV for holes and 0.1 for electrons, against a measured 1.2 and 2.8 (Supardan and colleagues, 2019)."], "quench_ps": 13.8, "partly_crystallised": false, "density_g_cm3": 5.312, "optical_permittivity_zz": 3.724, "gap_ev": {"r2scan": 2.669, "hse06": 3.41, "dielectric_dependent_pbe0": 4.269, "dielectric_dependent_pbe0_with_vibrations": 4.136}, "cations": {"Hf": {"anions_around": 5.765, "median_bond_angstrom": 2.096}, "Mg": {"anions_around": 4.275, "median_bond_angstrom": 2.022}}, "largest_force_left_ev_angstrom": 0.058, "structure_from_learned_potential": {"lattice_angstrom": [[11.615, 0.0, 0.0], [0.0, 11.615, 0.0], [0.0, 0.0, 11.615]], "sites_fractional": [["Mg", 0.7835, 0.3177, 0.7606], ["O", 0.0471, 0.9853, 0.5769], ["N", 0.7361, 0.5855, 0.285], ["O", 0.9896, 0.9667, 0.3157], ["O", 0.4453, 0.3007, 0.2962], ["O", 0.4923, 0.3077, 0.8693], ["O", 0.9304, 0.4004, 0.7763], ["Mg", 0.5459, 0.1665, 0.9658], ["N", 0.0655, 0.38, 0.2245], ["Mg", 0.8589, 0.5409, 0.8535], ["O", 0.488, 0.6677, 0.6454], ["N", 0.6832, 0.6353, 0.5204], ["N", 0.6229, 0.8277, 0.8922], ["N", 0.5392, 0.0542, 0.1348], ["Mg", 0.4165, 0.0325, 0.5192], ["O", 0.1615, 0.7874, 0.3542], ["Mg", 0.9506, 0.1261, 0.5517], ["Mg", 0.8427, 0.943, 0.4037], ["Mg", 0.0342, 0.9439, 0.7583], ["Mg", 0.1143, 0.6166, 0.7963], ["O", 0.4587, 0.0956, 0.8274], ["Mg", 0.3263, 0.2089, 0.3789], ["Mg", 0.554, 0.2888, 0.4232], ["Hf", 0.6786, 0.7463, 0.3758], ["Mg", 0.6373, 0.928, 0.0413], ["Mg", 0.1894, 0.6364, 0.275], ["Hf", 0.5375, 0.9434, 0.2745], ["Mg", 0.3728, 0.4539, 0.3694], ["O", 0.2561, 0.9853, 0.0231], ["Hf", 0.0155, 0.7329, 0.0013], ["Hf", 0.1561, 0.2676, 0.1231], ["Mg", 0.7807, 0.7881, 0.8395], ["Mg", 0.8538, 0.2612, 0.0592], ["O", 0.8743, 0.9109, 0.7899], ["Mg", 0.4927, 0.6183, 0.4856], ["Mg", 0.1599, 0.5913, 0.5447], ["Hf", 0.7558, 0.6752, 0.1242], ["O", 0.3638, 0.9238, 0.2437], ["O", 0.8077, 0.1561, 0.1857], ["O", 0.6351, 0.5628, 0.0674], ["Mg", 0.2106, 0.0304, 0.6048], ["O", 0.2669, 0.5343, 0.8505], ["Hf", 0.5774, 0.443, 0.9405], ["N", 0.0168, 0.571, 0.936], ["Mg", 0.4211, 0.8197, 0.6272], ["O", 0.3594, 0.3806, 0.7091], ["Hf", 0.6557, 0.0672, 0.5313], ["N", 0.8067, 0.1003, 0.4647], ["O", 0.4195, 0.456, 0.0204], ["N", 0.8774, 0.492, 0.4906], ["Mg", 0.455, 0.231, 0.6985], ["Mg", 0.9283, 0.6126, 0.3379], ["O", 0.1577, 0.726, 0.1207], ["Hf", 0.8591, 0.6584, 0.5741], ["Hf", 0.4802, 0.7316, 0.9017], ["O", 0.1807, 0.2702, 0.832], ["O", 0.7017, 0.4546, 0.8142], ["O", 0.3315, 0.549, 0.5202], ["Mg", 0.2355, 0.8191, 0.7751], ["Mg", 0.4333, 0.3356, 0.1363], ["O", 0.0149, 0.6193, 0.6503], ["O", 0.0927, 0.7905, 0.8578], ["Hf", 0.0123, 0.2543, 0.8398], ["Mg", 0.0501, 0.8614, 0.4604], ["O", 0.7016, 0.3248, 0.325], ["O", 0.5842, 0.2215, 0.5775], ["O", 0.2356, 0.6792, 0.6811], ["Mg", 0.2942, 0.839, 0.0998], ["Mg", 0.8409, 0.2195, 0.3468], ["Hf", 0.8189, 0.0695, 0.8235], ["Mg", 0.6379, 0.1883, 0.1998], ["O", 0.3099, 0.9028, 0.5291], ["O", 0.1962, 0.4262, 0.0409], ["O", 0.5221, 0.0793, 0.3933], ["O", 0.5054, 0.568, 0.8314], ["Mg", 0.6354, 0.5965, 0.7073], ["O", 0.791, 0.6577, 0.7388], ["O", 0.6049, 0.3139, 0.0813], ["Hf", 0.004, 0.4735, 0.0794], ["O", 0.1196, 0.4154, 0.5784], ["Mg", 0.0907, 0.0137, 0.0073], ["N", 0.4033, 0.8552, 0.8037], ["O", 0.1968, 0.9814, 0.7623], ["Mg", 0.0851, 0.1087, 0.3074], ["O", 0.8376, 0.4301, 0.0829], ["O", 0.0006, 0.0796, 0.8789], ["O", 0.5321, 0.9477, 0.612], ["Mg", 0.3004, 0.5717, 0.0603], ["O", 0.2448, 0.3516, 0.4076], ["Mg", 0.4738, 0.6688, 0.203], ["O", 0.0077, 0.2228, 0.4142], ["N", 0.4053, 0.7211, 0.0532], ["Hf", 0.0808, 0.3867, 0.3982], ["N", 0.6723, 0.8166, 0.1879], ["O", 0.6988, 0.051, 0.7013], ["Mg", 0.3476, 0.0754, 0.1412], ["Mg", 0.9749, 0.4537, 0.6306], ["O", 0.5367, 0.4574, 0.4453], ["N", 0.4986, 0.753, 0.3637], ["O", 0.9444, 0.6443, 0.1678], ["N", 0.8862, 0.7702, 0.4393], ["O", 0.6735, 0.0495, 0.9233], ["O", 0.8184, 0.2307, 0.9008], ["O", 0.0884, 0.5653, 0.388], ["Mg", 0.0562, 0.832, 0.2267], ["Hf", 0.309, 0.3681, 0.8992], ["O", 0.3241, 0.2359, 0.0481], ["Mg", 0.6987, 0.4326, 0.1764], ["Hf", 0.5615, 0.9626, 0.7873], ["O", 0.3386, 0.5632, 0.2407], ["Hf", 0.7128, 0.4858, 0.4251], ["O", 0.0131, 0.3041, 0.0061], ["N", 0.3184, 0.1642, 0.5576], ["Mg", 0.3228, 0.8297, 0.3798], ["O", 0.2358, 0.1565, 0.2505], ["O", 0.0498, 0.1233, 0.1338], ["Mg", 0.9151, 0.0265, 0.1673], ["Mg", 0.3194, 0.0112, 0.868], ["Hf", 0.3621, 0.5568, 0.6988], ["O", 0.9027, 0.187, 0.7027], ["O", 0.8382, 0.7167, 0.9765], ["Mg", 0.256, 0.3234, 0.5852], ["O", 0.9875, 0.8968, 0.0828], ["O", 0.6747, 0.919, 0.4047]]}, "structure_after_r2scan": {"lattice_angstrom": [[11.765, 0.14, -0.054], [0.14, 11.659, 0.131], [-0.054, 0.131, 11.512]], "sites_fractional": [["Mg", 0.7855, 0.3183, 0.7611], ["O", 0.0469, 0.9837, 0.5769], ["N", 0.7369, 0.586, 0.2824], ["O", 0.9904, 0.9674, 0.3168], ["O", 0.4396, 0.3037, 0.3004], ["O", 0.494, 0.3054, 0.8694], ["O", 0.9288, 0.3989, 0.7769], ["Mg", 0.5446, 0.1626, 0.9652], ["N", 0.0649, 0.3735, 0.2246], ["Mg", 0.8576, 0.5364, 0.8518], ["O", 0.4858, 0.6654, 0.6417], ["N", 0.6832, 0.6327, 0.5191], ["N", 0.623, 0.8269, 0.8965], ["N", 0.54, 0.0572, 0.1327], ["Mg", 0.417, 0.0336, 0.5244], ["O", 0.1634, 0.7882, 0.3599], ["Mg", 0.9454, 0.123, 0.5516], ["Mg", 0.8395, 0.9412, 0.399], ["Mg", 0.0359, 0.9425, 0.7605], ["Mg", 0.1118, 0.6184, 0.7972], ["O", 0.4583, 0.093, 0.8282], ["Mg", 0.3251, 0.2097, 0.382], ["Mg", 0.5558, 0.2934, 0.4201], ["Hf", 0.6746, 0.7468, 0.3731], ["Mg", 0.6419, 0.9281, 0.0431], ["Mg", 0.1894, 0.6388, 0.2777], ["Hf", 0.5333, 0.9454, 0.2741], ["Mg", 0.3692, 0.4529, 0.3724], ["O", 0.2577, 0.9884, 0.0211], ["Hf", 0.0149, 0.7359, 0.003], ["Hf", 0.1572, 0.2682, 0.1226], ["Mg", 0.7814, 0.7912, 0.8389], ["Mg", 0.8648, 0.2605, 0.061], ["O", 0.8776, 0.9127, 0.7935], ["Mg", 0.4914, 0.6173, 0.4825], ["Mg", 0.1572, 0.5896, 0.5435], ["Hf", 0.7533, 0.6764, 0.1205], ["O", 0.3631, 0.9235, 0.2396], ["O", 0.8121, 0.1549, 0.1858], ["O", 0.6422, 0.5631, 0.054], ["Mg", 0.2095, 0.0299, 0.6034], ["O", 0.2656, 0.5343, 0.8506], ["Hf", 0.5759, 0.4406, 0.9384], ["N", 0.01, 0.5751, 0.9348], ["Mg", 0.4262, 0.8204, 0.6273], ["O", 0.3577, 0.3819, 0.7104], ["Hf", 0.654, 0.0649, 0.5294], ["N", 0.8028, 0.097, 0.4621], ["O", 0.4202, 0.454, 0.02], ["N", 0.8786, 0.4906, 0.4896], ["Mg", 0.454, 0.2306, 0.6982], ["Mg", 0.9266, 0.613, 0.3375], ["O", 0.1569, 0.7298, 0.124], ["Hf", 0.8567, 0.6562, 0.5732], ["Hf", 0.4837, 0.7302, 0.9041], ["O", 0.1809, 0.2707, 0.8338], ["O", 0.6989, 0.4529, 0.8099], ["O", 0.3294, 0.5499, 0.5188], ["Mg", 0.2381, 0.8171, 0.7749], ["Mg", 0.4366, 0.332, 0.1374], ["O", 0.0131, 0.6172, 0.6495], ["O", 0.0964, 0.7893, 0.859], ["Hf", 0.0139, 0.2525, 0.8398], ["Mg", 0.0465, 0.8595, 0.4631], ["O", 0.7026, 0.3256, 0.324], ["O", 0.5796, 0.2177, 0.5737], ["O", 0.2322, 0.6794, 0.679], ["Mg", 0.2937, 0.8397, 0.0966], ["Mg", 0.8407, 0.2196, 0.3469], ["Hf", 0.8197, 0.0706, 0.8227], ["Mg", 0.6461, 0.1854, 0.1948], ["O", 0.3132, 0.906, 0.53], ["O", 0.1971, 0.4275, 0.0427], ["O", 0.5159, 0.0753, 0.3934], ["O", 0.5026, 0.5682, 0.8307], ["Mg", 0.6354, 0.5961, 0.7048], ["O", 0.7884, 0.6592, 0.7408], ["O", 0.6057, 0.316, 0.0842], ["Hf", 0.0022, 0.4758, 0.0816], ["O", 0.1191, 0.4145, 0.5804], ["Mg", 0.0943, 0.0163, 0.0069], ["N", 0.405, 0.8537, 0.8037], ["O", 0.1961, 0.9793, 0.7622], ["Mg", 0.0828, 0.1117, 0.3091], ["O", 0.8408, 0.4263, 0.0842], ["O", 0.0026, 0.0797, 0.877], ["O", 0.5354, 0.9444, 0.613], ["Mg", 0.3022, 0.57, 0.0602], ["O", 0.2421, 0.3521, 0.4104], ["Mg", 0.4646, 0.6718, 0.209], ["O", 0.0046, 0.2229, 0.4168], ["N", 0.4037, 0.7197, 0.053], ["Hf", 0.0792, 0.3857, 0.3991], ["N", 0.6706, 0.8154, 0.1877], ["O", 0.6995, 0.0455, 0.7007], ["Mg", 0.3451, 0.0764, 0.1403], ["Mg", 0.9763, 0.4526, 0.6314], ["O", 0.5387, 0.4598, 0.4424], ["N", 0.4967, 0.7558, 0.3639], ["O", 0.9454, 0.6373, 0.1658], ["N", 0.8858, 0.7691, 0.4394], ["O", 0.6758, 0.0493, 0.9228], ["O", 0.8222, 0.228, 0.9039], ["O", 0.0867, 0.5639, 0.3846], ["Mg", 0.0645, 0.8392, 0.2278], ["Hf", 0.3081, 0.3676, 0.9002], ["O", 0.3269, 0.2366, 0.0499], ["Mg", 0.7013, 0.4335, 0.1731], ["Hf", 0.5638, 0.9629, 0.7887], ["O", 0.3367, 0.5662, 0.2435], ["Hf", 0.7149, 0.4859, 0.4242], ["O", 0.0173, 0.3074, 0.0026], ["N", 0.3181, 0.1638, 0.5642], ["Mg", 0.3227, 0.8326, 0.3815], ["O", 0.2342, 0.1546, 0.2541], ["O", 0.0505, 0.1255, 0.1326], ["Mg", 0.9202, 0.0279, 0.1645], ["Mg", 0.3196, 0.0106, 0.8639], ["Hf", 0.3601, 0.5583, 0.6977], ["O", 0.8975, 0.1884, 0.7007], ["O", 0.8412, 0.7373, 0.9848], ["Mg", 0.2531, 0.3207, 0.5912], ["O", 0.9935, 0.9009, 0.0823], ["O", 0.6732, 0.9177, 0.4031]]}, "run_times": ["r²SCAN and HSE06 on the channel's crystal in our DFT code (8 atoms): 8 s on 16 vCPUs (Intel Xeon).", "melt, quench and vibrations of the glass with PET-MAD, 6 runs (124 atoms): 1,098 to 3,305 s each on 4 vCPUs (AMD EPYC, Intel Xeon).", "r²SCAN relaxation of the glass in our DFT code, 6 runs (124 atoms): 151 to 532 s each on 16 vCPUs (AMD EPYC, Intel Xeon).", "levels of the glass in our DFT code, once with HSE06 and twice with dielectric-dependent PBE0, 6 runs (124 atoms): 414 to 1,135 s each on 16 vCPUs (AMD EPYC, Intel Xeon).", "melt and quench of the insulator on the channel with PET-MAD, 10 runs (288 atoms): 795 to 2,026 s each on 16 vCPUs (AMD EPYC, Intel Xeon).", "r²SCAN relaxation of the stack in our DFT code, 10 runs (384 atoms): 211 to 414 s each on 16 vCPUs (AMD EPYC, Intel Xeon)."]}